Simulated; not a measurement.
{"formula": "YZr2Ga4", "space_group": "I4/mmm", "property": "optical response and colour of a metal", "method": {"name": "r²SCAN", "program": "dft", "known_error": "In our tests on 21 metals, its reflectance near 633 nm missed the measured one by 4 percentage points in the median, but by 19 to 28 in copper, TiN and AuAl₂, and in an earlier test by 38 in VN."}, "notes": ["The spectrum is that of independent particles, without local fields or spin–orbit coupling. The free electrons' damping isn't calculated, but taken as 0.1 eV. The transitions between bands are smeared by 0.1 eV, and their lifetimes, which would smooth peaks and dips, are left out.", "A reflectance is a flat surface's at normal incidence, and the colour is that of its mirror reflection in daylight. They and ε are means over polarisations. The film is free-standing and has that mean ε, and the sunlight is AM1.5G. The sphere is far smaller than the wavelength, and a value for a range is a mean over photon energy. The dip is the lowest clear local minimum from 390 to 750 nm, and its place is only rough.", "The lowest plasmon is taken as the first energy at which ε₁ rises through zero with an ε₂ under 2, or under 5 if that zero is sharp. The strongest peak of energy loss can lie far higher. Over 8 eV ε₁ often grazes zero, so the plasmon can be many eV wide, and another zero could have counted. Its energy hasn't been tested against measurement."], "structure": {"cell": {"a": 6.846, "c": 5.941}, "sites": [["Y", "2a", 0, 0, 0], ["Zr", "4d", 0, 0.5, 0.25], ["Ga", "8h", 0.308, 0.308, 0]], "relaxed_in": "r²SCAN", "starting_structure": "a calculated one from the Alexandria database"}, "values": {"unscreened_plasma_energy_of_free_electrons_eV": 3.9, "least_unscreened_plasma_energy_over_polarisations_eV": 3.22, "polarisation_of_plasmon_and_onset": "along c", "lowest_plasmon_eV": 14.79, "interband_onset_eV": null, "reflectance_percent": {"450 nm": 50, "550 nm": 47, "633 nm": 44, "650 nm": 44}, "permittivity_at_633_nm": {"ε1": 5.3, "ε2": 15}, "dip_in_reflectance": {"wavelength_nm": 400, "reflectance_percent": 43}, "interband_ε2": {"0.5 eV": 48, "0.75 eV": 36, "1 eV": 21, "1.25 eV": 22, "1.5 eV": 19, "2 eV": 15, "3 eV": 13, "5 eV": 10}, "colour_CIELAB": {"L*": 74, "a*": -2, "b*": -2, "C*": 3}, "sunlight_absorbed_by_an_opaque_piece_percent": 47, "daylight_through_a_10_nm_film_percent": 27, "width_of_hyperbolic_range_eV": 0.0, "absorption_of_a_small_sphere_in_water_um2_per_um3": {"400 to 700 nm": 14, "700 to 1350 nm": 6.6}, "mean_interband_ε2_from_800_to_2500_nm": 28}, "ground_state": {"method": "r²SCAN", "program": "dft", "energy_above_hull_meV_per_atom": 123, "magnetic_order": "none"}, "notes_on_the_results": {"notes": ["The free electrons' plasma energy is 3.90 eV (3.2 across c and 5.0 along c). The plasmon is given for light polarised along c, where the crystal conducts best. That polarisation's ε₁ first rises through zero at 1.87 eV, but with an ε₂ of 11 that is too damped to count as a plasmon. The lowest zero that is sharp, or has little loss, is the plasmon at 14.79 eV.", "Up to 8 eV, the mean ε₂ of the transitions between bands has a local peak of 18 at 2.4 eV. For light polarised along c, the ε₂ of the transitions between bands is already over 1 at 0.3 eV, the lowest energy that is looked at, so no onset is given. A clear window, in which it stays under 1 just above the plasmon, is looked for only where the plasmon lies under 5 eV.", "At 633 nm, depending on the polarisation, it reflects 46% across c and 40% along c, a contrast of 6 points.", "The absorption of a small sphere of it in water has no strong, clear peak between 0.5 and 5 eV, but rises to 52 μm² per μm³ by 5 eV. The sphere's plasmon needs ε₁ near −3.5 and a small ε₂.", "From 1.33 eV to 1.87 eV, ε₁ is negative for one polarisation and positive for another, and that is the widest of several such stretches. But to count as hyperbolic it has to be larger in size than ε₂ in both, and no such range is 0.05 eV wide. Within that stretch it comes nearest at 1.78 eV, where ε is 6.8 + 15i across c and −5.3 + 12i along c."]}, "run_times": {"this_property": ["r²SCAN single point with independent-particle optics (7 atoms, 8×8×8 k-mesh, 101 bands, k·p interpolation between the k-points): 73 s on 4 vCPUs (Intel Xeon)."]}}